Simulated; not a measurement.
{"formula": "BiAlSe", "space_group": "P2_1/m", "property": "band gap under pressure", "method": {"name": "r²SCAN+rVV10, from cells of slightly less and more volume with the shape and atoms relaxed, at 0 K", "program": "dft", "known_error": "In our tests of r²SCAN on nine mostly stiff crystals without moments, the gap's dE/d ln V was on average 1.0 eV from the measured one and its dE/dP 7 meV per GPa, though a soft crystal's error per GPa can be many times that."}, "notes": ["Its molecules, chains or layers are only weakly bound to one another, so the modulus, and any slope per GPa, is rough.", "The remaining notes are on the crystal's structure and ground state.", "The ground state's two gaps alone don't show whether spin–orbit coupling has inverted the bands.", "Without spin–orbit coupling, the gap in r²SCAN+rVV10 of a compound of Pb, Bi or Po can be far wider than the real one, as it is in PbTe and Bi₂Te₃.", "With spin–orbit coupling a gap in r²SCAN+rVV10 is usually too narrow, unless the bands are inverted, so it needn't be nearer the real one than the gap without."], "caution": "Some of these results are doubtful; see the notes after them.", "structure": {"cell": {"a": 6.231, "b": 3.983, "c": 7.489, "beta": 105.24}, "sites": [["Bi", "2e", 0.1863, 0.25, 0.0418], ["Al", "2e", 0.121, 0.25, 0.6678], ["Se", "2e", 0.7404, 0.25, 0.4661]], "relaxed_in": "r²SCAN+rVV10", "starting_structure": "a calculated one from the Alexandria database"}, "values": {"gap_slope_with_pressure_meV_per_GPa": -158, "gap_slope_with_log_volume_eV": 2.73, "least_direct_gap_slope_with_log_volume_eV": 1.24, "hydrostatic_bulk_modulus_GPa": 17.3}, "ground_state": {"method": "r²SCAN+rVV10", "program": "dft", "energy_above_hull_meV_per_atom": 52, "band_gap_eV": 0.69, "band_gap_with_spin_orbit_eV": 0.27, "magnetic_order": "none"}, "notes_on_the_results": {"notes": ["With 2% less and more volume (steps of 0.02 in ln V), and the shape and atoms relaxed, the pressure changes by +0.38 and −0.32 GPa, which is a bulk modulus of 17.3 GPa. Each 1% of volume changes a by 0.59%, b by 0.10% and c by 0.28%, and the angles too.", "The r²SCAN+rVV10 gap changes by −52 meV when squeezed and by +57 meV when stretched, so dE/d ln V is 2.73 eV and dE/dP is −157.8 meV per GPa.", "The least direct gap changes by −23 meV when squeezed and by +27 meV when stretched, so its dE/d ln V is 1.24 eV and its dE/dP is −71.8 meV per GPa.", "Spin–orbit coupling more than halves the gap in r²SCAN+rVV10, so these values, which leave it out, may be far off."]}, "run_times": {"this_property": ["r²SCAN+rVV10 relaxation in a fixed cell, 7 runs (6 atoms, 210 k-points): from 5 s (1 step) to 16 s (4 steps) on 16 vCPUs, summing to 73 s.", "r²SCAN+rVV10 single point with band energies, 3 runs (6 atoms, bands at 63 k-points): from 16 s (140 k-points) to 16 s (120 k-points) on 4 vCPUs (Intel Xeon), summing to 48 s.", "Together these used 23 vCPU-minutes."]}}